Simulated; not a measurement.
{"formula": "Ta3Mo8", "space_group": "C2/m", "property": "electric field gradients and quadrupole couplings", "method": {"name": "r²SCAN", "program": "dft", "known_error": "In our tests on 74 crystals, 83 quadrupole couplings of various elements lay typically 10% from the measured ones, and within 25% four times in five, though small ones can be far off."}, "notes": ["The gradients are for atoms at rest. Vzz is the tensor's principal value of largest size. A coupling is the size of eQVzz/h, for the isotope's tabulated quadrupole moment Q (Stone, IAEA, INDC(NDS)-0833, 2021). A site's number counts its element's sites in the structure's order.", "Spin–orbit coupling is left out, which can move the gradients at and beside Ta. In our tests it moved some heavy elements' by next to nothing, and Bi's in Bi₂Se₃ by over half."], "caution": "Some of these results are doubtful; see the notes after them.", "values": {"sites": {"Ta1": {"Vzz_1e21_V_per_m2": -3.54, "asymmetry": 0.03, "isotope": "181Ta", "quadrupole_coupling_size_MHz": 271, "highest_NQR_line_MHz": 58.1}, "Ta2": {"Vzz_1e21_V_per_m2": 0.75, "asymmetry": 0.54, "isotope": "181Ta", "quadrupole_coupling_size_MHz": 57.5, "highest_NQR_line_MHz": 11.9}, "Mo1": {"Vzz_1e21_V_per_m2": -0.44, "asymmetry": 0.57, "Vzz_axis": "at 72° to its shortest bond (to Mo)", "isotope": "95Mo", "quadrupole_coupling_size_MHz": 0.237, "highest_NQR_line_MHz": 0.067}, "Mo2": {"Vzz_1e21_V_per_m2": 1.07, "asymmetry": 0.75, "Vzz_axis": "at 49° to its shortest bond (to Mo)", "isotope": "95Mo", "quadrupole_coupling_size_MHz": 0.569, "highest_NQR_line_MHz": 0.157}, "Mo3": {"Vzz_1e21_V_per_m2": 0.72, "asymmetry": 0.72, "Vzz_axis": "along b", "isotope": "95Mo", "quadrupole_coupling_size_MHz": 0.386, "highest_NQR_line_MHz": 0.107}, "Mo4": {"Vzz_1e21_V_per_m2": 0.64, "asymmetry": 0.43, "Vzz_axis": "at 56° to its shortest bond (to Mo)", "isotope": "95Mo", "quadrupole_coupling_size_MHz": 0.339, "highest_NQR_line_MHz": 0.098}}}, "structure": {"cell": {"a": 13.147, "b": 4.502, "c": 6.96, "beta": 120.15}, "sites": [["Ta", "2a", 0, 0, 0], ["Ta", "4i", 0.2714, 0, 0.3633], ["Mo", "4i", 0.0879, 0, 0.4566], ["Mo", "4i", 0.1833, 0, 0.9052], ["Mo", "4i", 0.3637, 0, 0.8211], ["Mo", "4i", 0.4565, 0, 0.2714]], "relaxed_in": "r²SCAN", "starting_structure": "a guess, made by putting other elements into another crystal's structure, and relaxing or resizing it with learned potentials"}, "ground_state": {"method": "r²SCAN", "program": "dft", "energy_above_hull_meV_per_atom": 6, "magnetic_order": "none"}, "notes_on_the_results": {"notes": ["At Mo1, a coarser mesh of k-points changes the gradient by 16%.", "At Mo2, a coarser mesh of k-points changes the gradient by 6%.", "At Mo3, a coarser mesh of k-points changes the gradient by 9%.", "At Mo4, a coarser mesh of k-points changes the gradient by 7%.", "By Löwdin's projections, Mo2's d orbitals hold 5.25 electrons, and dxy + dx²−y² − (dxz + dyz)/2 − dz² is 0.00, with z along the axis of Vzz; Mo3's d orbitals hold 5.36 electrons, and dxy + dx²−y² − (dxz + dyz)/2 − dz² is −0.09, with z along the axis of Vzz; Mo4's d orbitals hold 5.22 electrons, and dxy + dx²−y² − (dxz + dyz)/2 − dz² is −0.01, with z along the axis of Vzz. These counts move charge from anions to cations, so they compare only between sites with like neighbours, and to about 0.03 electron. A positive imbalance makes Vzz more positive, but uneven p orbitals, which aren't counted, often outweigh it.", "At Ta1 and Ta2, a coarser mesh of k-points may change the gradient by up to a quarter, or by 0.04 × 10²¹ V/m² where it is small."]}, "run_times": {"this_property": ["r²SCAN single point with electric field gradients, 2 runs (11 atoms): 13 s (560 k-points) and 18 s (1,125 k-points) on 16 vCPUs.", "r²SCAN single point (11 atoms, 560 k-points): 17 s on 16 vCPUs (AMD EPYC).", "Together these used 13 vCPU-minutes."]}}